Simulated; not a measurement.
{"material": "amorphous Hf₀.₉Sr₀.₁O₁.₆₃N₀.₁₈ on 4H-SiC", "family": "amorphous insulators on GaN and silicon carbide", "design": {"channel": "4H-SiC", "host": "Hf", "guest": "Sr", "share": 0.1, "nitrogen": 0.1}, "what": "one cell of amorphous Hf₀.₉Sr₀.₁O₁.₆₃N₀.₁₈", "formula": "Hf32Sr4N6O59", "method": "Quenched from the melt with the learned potential PET-MAD, which also gave the vibrations, and relaxed with its cell in r²SCAN (our DFT code). The gap with vibrations is from one snapshot, so its difference from the gap at rest is noisy. A gap is at Γ. It passes over one filled level for every 20 anions, and up to as many empty ones that are spread over fewer than ten atoms. The optical permittivity is from r²SCAN in VASP.", "check_against_measurements": {"summary": "Barriers for holes were compared with 18 photoemission values from three groups, mostly of simple oxides on GaN. A change of insulator within one group's values was 0.63 eV off, against 1.03 eV for predicting no change, but among the metal oxides alone it was hardly better than predicting no change. Barriers for electrons failed the same check (1.6 eV off, no better than no change), and oxynitrides, the interface's own dipole and the other properties are unchecked.", "properties": {"barrier for holes": {"bar": "missed, with an error in a change of 0.63 eV, where 0.5 was allowed and predicting no change gives 1.03", "least_change_taken_as_resolved": "0.65 eV"}}, "failed": {"barrier for electrons": "an error in a change of 1.63 eV, against a bar of 0.50 and 1.60 for predicting no change"}}, "known_limit": "Against 12 measured cases on GaN and SiC, ten of this method's conduction edges were within about 0.8 eV, as often high as low. MgO's was about 3 eV too low, and that of an oxide of Al and Ti 1.5 eV too high. So a change in the barrier for electrons between insulators was no better than predicting none.", "caveats": ["By our own rule, a cell is partly crystallised if its cations' strongest Bragg peak is over half a perfect crystal's. Glassy ones have 0.15 to 0.4 of it, and some lie between.", "The hybrid's gaps of these glasses can miss those of real films by about 2 eV either way. Silica's is 9.9 eV against a measured 8.9 (Afanas'ev and Stesmans, 2000), and MgO's barriers on GaN are 2.3 eV for holes and 0.1 for electrons, against a measured 1.2 and 2.8 (Supardan and colleagues, 2019)."], "quench_ps": 13.8, "partly_crystallised": false, "density_g_cm3": 8.602, "optical_permittivity_zz": 4.271, "gap_ev": {"r2scan": 3.756, "hse06": 4.615, "dielectric_dependent_pbe0": 5.228, "dielectric_dependent_pbe0_with_vibrations": 5.203}, "cations": {"Hf": {"anions_around": 6.219, "median_bond_angstrom": 2.114}, "Sr": {"anions_around": 7.0, "median_bond_angstrom": 2.629}}, "largest_force_left_ev_angstrom": 0.041, "structure_from_learned_potential": {"lattice_angstrom": [[11.102, 0.0, 0.0], [0.0, 11.102, 0.0], [0.0, 0.0, 11.102]], "sites_fractional": [["O", 0.9813, 0.1974, 0.0819], ["O", 0.4687, 0.706, 0.0788], ["O", 0.8432, 0.6737, 0.0286], ["O", 0.9904, 0.9423, 0.6722], ["Hf", 0.4871, 0.7265, 0.4929], ["Hf", 0.3425, 0.8075, 0.9139], ["N", 0.6235, 0.3809, 0.4374], ["Hf", 0.843, 0.054, 0.7483], ["O", 0.616, 0.6666, 0.6317], ["O", 0.1236, 0.0857, 0.2891], ["Hf", 0.703, 0.5072, 0.5553], ["O", 0.7331, 0.7737, 0.2196], ["Hf", 0.1771, 0.2369, 0.3866], ["O", 0.5205, 0.1266, 0.5614], ["O", 0.5618, 0.8731, 0.3881], ["Hf", 0.5042, 0.5533, 0.7615], ["Hf", 0.8249, 0.6488, 0.3231], ["Hf", 0.1949, 0.7311, 0.3691], ["O", 0.9448, 0.5054, 0.8707], ["Hf", 0.8879, 0.7975, 0.5997], ["O", 0.6599, 0.5454, 0.1566], ["Sr", 0.1372, 0.071, 0.8261], ["Sr", 0.0111, 0.7289, 0.8799], ["Hf", 0.5866, 0.0249, 0.9876], ["O", 0.7825, 0.3519, 0.0128], ["O", 0.4007, 0.4469, 0.2177], ["O", 0.6297, 0.4385, 0.7027], ["O", 0.9295, 0.9929, 0.8979], ["O", 0.2571, 0.167, 0.055], ["N", 0.8438, 0.6341, 0.5124], ["Sr", 0.6465, 0.3007, 0.8659], ["N", 0.4292, 0.6671, 0.3214], ["O", 0.049, 0.6996, 0.6438], ["Hf", 0.9349, 0.029, 0.0708], ["N", 0.0397, 0.3737, 0.4207], ["O", 0.2543, 0.6608, 0.9674], ["O", 0.6477, 0.6196, 0.4049], ["O", 0.1178, 0.4437, 0.6516], ["O", 0.5708, 0.9416, 0.1556], ["N", 0.0117, 0.646, 0.3528], ["Hf", 0.1247, 0.2994, 0.0604], ["Hf", 0.8691, 0.4966, 0.0405], ["Hf", 0.9889, 0.0034, 0.3903], ["Hf", 0.3294, 0.348, 0.8602], ["O", 0.4576, 0.9712, 0.8579], ["O", 0.3057, 0.7733, 0.5266], ["O", 0.9498, 0.2078, 0.7303], ["Hf", 0.4035, 0.2735, 0.1431], ["O", 0.2814, 0.8757, 0.2807], ["Hf", 0.2898, 0.4593, 0.564], ["Hf", 0.5194, 0.231, 0.4043], ["O", 0.6945, 0.089, 0.8497], ["O", 0.3261, 0.4784, 0.7423], ["O", 0.6369, 0.6275, 0.8797], ["O", 0.4814, 0.4332, 0.9011], ["O", 0.8113, 0.9136, 0.4412], ["O", 0.6576, 0.8543, 0.9428], ["O", 0.6423, 0.0972, 0.3599], ["Hf", 0.7225, 0.9505, 0.2606], ["Hf", 0.1676, 0.8549, 0.6197], ["O", 0.1963, 0.5674, 0.4615], ["O", 0.2911, 0.4005, 0.033], ["O", 0.559, 0.297, 0.2331], ["Hf", 0.9181, 0.2453, 0.5197], ["O", 0.8812, 0.1611, 0.369], ["O", 0.0678, 0.1435, 0.5093], ["O", 0.8738, 0.4899, 0.2374], ["O", 0.1052, 0.9578, 0.0599], ["Hf", 0.0101, 0.5492, 0.5281], ["Sr", 0.7713, 0.266, 0.2134], ["O", 0.7529, 0.0584, 0.1057], ["O", 0.4408, 0.5533, 0.5626], ["O", 0.3585, 0.9131, 0.0679], ["O", 0.8248, 0.7395, 0.7566], ["O", 0.1373, 0.3061, 0.872], ["Hf", 0.5564, 0.5011, 0.2961], ["O", 0.7458, 0.9183, 0.666], ["N", 0.0848, 0.8624, 0.4545], ["Hf", 0.6642, 0.6975, 0.0447], ["O", 0.1962, 0.6161, 0.2132], ["Hf", 0.6456, 0.7904, 0.7686], ["O", 0.3721, 0.201, 0.7745], ["O", 0.913, 0.9453, 0.2327], ["O", 0.3273, 0.3046, 0.4773], ["O", 0.4524, 0.7304, 0.7947], ["O", 0.8783, 0.4147, 0.6103], ["Hf", 0.4487, 0.8261, 0.2288], ["Hf", 0.0012, 0.3792, 0.766], ["Hf", 0.2367, 0.014, 0.159], ["Hf", 0.3316, 0.5782, 0.109], ["O", 0.5281, 0.895, 0.6245], ["Hf", 0.6529, 0.9979, 0.5224], ["O", 0.5073, 0.1872, 0.019], ["O", 0.0423, 0.4593, 0.0853], ["O", 0.2011, 0.8523, 0.8129], ["O", 0.3624, 0.1659, 0.2849], ["O", 0.2615, 0.0112, 0.642], ["Hf", 0.0627, 0.4889, 0.2697], ["O", 0.7782, 0.1327, 0.5879], ["Hf", 0.4236, 0.0442, 0.695], ["O", 0.1815, 0.3334, 0.2313]]}, "structure_after_r2scan": {"lattice_angstrom": [[10.967, -0.007, -0.052], [-0.007, 11.069, -0.071], [-0.052, -0.071, 11.276]], "sites_fractional": [["O", 0.9809, 0.1927, 0.0692], ["O", 0.4691, 0.6974, 0.0877], ["O", 0.8452, 0.6714, 0.0348], ["O", 0.9904, 0.9455, 0.6685], ["Hf", 0.4873, 0.731, 0.5016], ["Hf", 0.3402, 0.8092, 0.9113], ["N", 0.6199, 0.3854, 0.4435], ["Hf", 0.841, 0.0531, 0.7451], ["O", 0.6202, 0.6697, 0.6399], ["O", 0.1233, 0.0832, 0.2861], ["Hf", 0.7018, 0.5095, 0.5597], ["O", 0.7336, 0.7771, 0.2231], ["Hf", 0.1783, 0.236, 0.381], ["O", 0.5192, 0.1265, 0.5614], ["O", 0.5604, 0.8743, 0.3923], ["Hf", 0.5072, 0.5554, 0.7656], ["Hf", 0.8156, 0.641, 0.3167], ["Hf", 0.1996, 0.7279, 0.3681], ["O", 0.948, 0.5012, 0.8668], ["Hf", 0.8875, 0.7961, 0.5963], ["O", 0.6638, 0.5556, 0.1803], ["Sr", 0.1317, 0.0669, 0.8305], ["Sr", 0.0151, 0.7277, 0.8773], ["Hf", 0.5834, 0.0239, 0.9923], ["O", 0.7741, 0.3587, 0.0119], ["O", 0.3977, 0.453, 0.2122], ["O", 0.6333, 0.4401, 0.7071], ["O", 0.924, 0.9868, 0.8942], ["O", 0.2571, 0.1609, 0.0571], ["N", 0.8447, 0.6335, 0.5075], ["Sr", 0.642, 0.2964, 0.8626], ["N", 0.4215, 0.6709, 0.3342], ["O", 0.0511, 0.7018, 0.6393], ["Hf", 0.9297, 0.0249, 0.0649], ["N", 0.0421, 0.3723, 0.4153], ["O", 0.25, 0.6602, 0.9599], ["O", 0.6435, 0.6238, 0.4131], ["O", 0.1213, 0.442, 0.6476], ["O", 0.5694, 0.9398, 0.1584], ["N", 0.0103, 0.6405, 0.3503], ["Hf", 0.1263, 0.2956, 0.0536], ["Hf", 0.8757, 0.4955, 0.0337], ["Hf", 0.9895, 0.0013, 0.3869], ["Hf", 0.3344, 0.3492, 0.8586], ["O", 0.4517, 0.9717, 0.8617], ["O", 0.3058, 0.7783, 0.5296], ["O", 0.9474, 0.2062, 0.738], ["Hf", 0.401, 0.2749, 0.1485], ["O", 0.281, 0.8758, 0.2805], ["Hf", 0.2926, 0.4602, 0.565], ["Hf", 0.5159, 0.2309, 0.4085], ["O", 0.6883, 0.0814, 0.8472], ["O", 0.3307, 0.4756, 0.7412], ["O", 0.6422, 0.629, 0.8849], ["O", 0.4825, 0.4419, 0.9067], ["O", 0.8123, 0.9179, 0.4388], ["O", 0.6581, 0.8526, 0.9507], ["O", 0.6376, 0.0975, 0.3609], ["Hf", 0.7235, 0.9561, 0.2612], ["Hf", 0.1665, 0.8599, 0.6166], ["O", 0.2005, 0.5679, 0.4625], ["O", 0.2925, 0.3955, 0.0296], ["O", 0.555, 0.3043, 0.2428], ["Hf", 0.9149, 0.2453, 0.5098], ["O", 0.875, 0.1621, 0.3619], ["O", 0.0649, 0.1437, 0.5028], ["O", 0.8782, 0.4829, 0.2285], ["O", 0.1012, 0.9508, 0.0573], ["Hf", 0.0121, 0.5482, 0.5231], ["Sr", 0.7657, 0.2712, 0.2071], ["O", 0.7491, 0.0611, 0.1043], ["O", 0.4433, 0.558, 0.5686], ["O", 0.3571, 0.9068, 0.0678], ["O", 0.8299, 0.7416, 0.7561], ["O", 0.1423, 0.3034, 0.8666], ["Hf", 0.5483, 0.5046, 0.3054], ["O", 0.7453, 0.9154, 0.6612], ["N", 0.0851, 0.8613, 0.452], ["Hf", 0.6633, 0.6973, 0.0492], ["O", 0.1976, 0.6165, 0.2101], ["Hf", 0.6514, 0.7924, 0.7744], ["O", 0.4031, 0.2092, 0.7792], ["O", 0.9128, 0.9482, 0.2283], ["O", 0.3291, 0.3071, 0.4758], ["O", 0.4554, 0.7324, 0.7987], ["O", 0.8804, 0.4139, 0.6064], ["Hf", 0.4492, 0.8229, 0.2361], ["Hf", 0.0032, 0.3775, 0.759], ["Hf", 0.2336, 0.0083, 0.1565], ["Hf", 0.3255, 0.575, 0.0983], ["O", 0.5259, 0.8968, 0.6274], ["Hf", 0.6503, 0.9977, 0.5204], ["O", 0.5099, 0.1882, 0.0284], ["O", 0.0496, 0.4574, 0.0795], ["O", 0.1994, 0.853, 0.8103], ["O", 0.3618, 0.1681, 0.2888], ["O", 0.2614, 0.0183, 0.6517], ["Hf", 0.0634, 0.4862, 0.2652], ["O", 0.7796, 0.1318, 0.5856], ["Hf", 0.428, 0.0462, 0.6992], ["O", 0.183, 0.3274, 0.2255]]}, "run_times": ["r²SCAN and HSE06 on the channel's crystal in our DFT code (8 atoms): 8 s on 16 vCPUs (Intel Xeon).", "melt, quench and vibrations of the glass with PET-MAD, 6 runs (101 atoms): 3,575 to 3,692 s each on 4 vCPUs (AMD EPYC).", "r²SCAN relaxation of the glass in our DFT code, 6 runs (101 atoms): 196 to 659 s each on 16 vCPUs (AMD EPYC, Intel Xeon).", "levels of the glass in our DFT code, once with HSE06 and twice with dielectric-dependent PBE0, 6 runs (101 atoms): 480 to 1,556 s each on 16 vCPUs (AMD EPYC, Intel Xeon).", "melt and quench of the insulator on the channel with PET-MAD, 10 runs (275 atoms): 1,076 to 1,880 s each on 16 vCPUs (AMD EPYC).", "r²SCAN relaxation of the stack in our DFT code, 10 runs (371 atoms): 205 to 982 s each on 16 vCPUs (AMD EPYC, Intel Xeon)."]}